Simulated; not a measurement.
{"material": "an amorphous solid of 33.9% Na₂O, 66.1% SiO₂ by moles", "nominal_atomic_percent": {"Na": 22.6, "O": 55.37, "Si": 22.03}, "how_its_cells_were_made": "The learned potential PET-MAD-S 1.6 cooled 6 melts of about 98 atoms (starting temperature 3600 to 4000 K) at 79 to 87 K/ps, with its pressure corrected to DFT's, to 45% of their starting temperature, and then to 300 K in a few ps. VASP, in r²SCAN+rVV10 without spin, then relaxed each glass's atoms and volume at 0 K. Springs kept the hot anions from pairing. So fast a quench leaves more disorder than a real glass has, and the composition may really crystallise or unmix.", "cell": "Number 3 of 6. One cell's values scatter about the glass's.", "atoms_in_the_cell": {"Na": 22, "O": 55, "Si": 22}, "structure": {"method": "A learned potential's quench, last relaxed in r²SCAN+rVV10 by our DFT code.", "cubic_cell_side_angstrom": 11.119, "positions_angstrom": {"Na": [[0.26, 3.91, 10.64], [2.45, 5.95, 10.64], [0.65, 9.92, 4.5], [10.22, 3.7, 4.27], [8.72, 2.0, 10.0], [1.25, 1.6, 4.86], [5.32, 8.38, 1.37], [0.2, 7.03, 1.59], [7.52, 2.08, 6.55], [3.63, 0.22, 11.11], [3.11, 2.9, 10.72], [7.78, 8.25, 6.88], [0.69, 1.78, 1.83], [2.56, 2.39, 7.45], [9.26, 10.0, 1.57], [4.74, 7.6, 6.13], [4.04, 10.92, 4.43], [10.2, 7.35, 4.34], [7.02, 8.9, 4.03], [6.35, 0.83, 1.52], [5.29, 5.98, 3.5], [9.83, 4.73, 7.14]], "O": [[6.79, 4.47, 4.21], [3.22, 6.68, 4.58], [0.91, 6.52, 5.77], [3.91, 4.1, 2.81], [0.27, 6.33, 10.57], [8.88, 5.34, 1.95], [10.45, 0.06, 9.89], [5.62, 10.15, 0.15], [8.2, 2.29, 4.21], [5.57, 2.21, 3.55], [6.75, 6.83, 5.43], [7.88, 11.02, 2.99], [8.16, 10.24, 10.45], [9.36, 7.89, 2.16], [2.94, 6.45, 2.05], [10.39, 0.77, 3.7], [3.97, 8.76, 3.13], [8.49, 0.2, 5.59], [1.54, 4.87, 3.71], [2.77, 4.45, 8.93], [10.77, 0.43, 6.8], [5.66, 0.78, 7.32], [0.17, 3.01, 6.26], [1.28, 8.11, 3.3], [4.42, 1.98, 1.19], [1.52, 1.05, 10.99], [2.68, 4.63, 6.21], [2.49, 0.32, 6.22], [1.66, 8.99, 6.67], [6.66, 5.62, 9.16], [1.66, 10.62, 8.75], [9.13, 5.48, 5.13], [9.19, 6.17, 9.06], [5.98, 3.15, 8.39], [0.1, 7.28, 8.05], [9.26, 2.45, 7.91], [3.92, 1.56, 9.17], [8.99, 10.02, 7.93], [9.93, 2.96, 1.08], [5.9, 9.57, 5.99], [7.3, 4.6, 6.76], [6.8, 7.14, 2.44], [4.82, 5.38, 7.4], [7.86, 6.87, 0.09], [7.36, 3.2, 1.88], [8.24, 4.28, 10.74], [10.06, 8.57, 9.95], [1.85, 4.24, 1.07], [6.54, 1.0, 9.76], [9.96, 9.14, 5.68], [2.91, 1.66, 3.4], [2.7, 6.82, 7.66], [0.63, 1.96, 8.67], [6.3, 9.71, 8.65], [3.92, 9.8, 7.72]], "Si": [[5.45, 10.25, 7.33], [1.32, 7.47, 7.05], [7.98, 5.74, 10.08], [4.11, 2.42, 2.68], [2.42, 10.32, 7.33], [5.41, 1.65, 8.72], [6.18, 4.68, 7.93], [2.54, 4.85, 2.34], [6.57, 10.48, 10.06], [10.52, 7.07, 9.5], [8.68, 3.92, 1.19], [8.81, 0.7, 4.01], [2.81, 7.7, 3.24], [2.07, 5.61, 5.06], [10.69, 2.01, 7.35], [6.96, 3.04, 3.46], [7.56, 5.46, 5.32], [8.2, 6.88, 1.75], [9.61, 10.47, 6.45], [3.21, 5.25, 7.66], [9.45, 9.98, 9.48], [0.87, 0.64, 9.62]]}}, "density": {"method": "The volume that VASP's r²SCAN+rVV10 gave after the learned potential's quench.", "known_error": "It was 4% from the measured density (root mean square) in 45 oxide glasses and dense films.", "g_per_cm3": 2.42}, "thermal_conductivity": {"method": "Calculated by the harmonic theory of Allen and Feldman, in r²SCAN+rVV10 without spin, by our plane-wave PAW DFT code. That relaxed the cell's atoms again at its volume, to 0.003 eV/Å, and found its force constants by perturbation theory, at 500 eV and Γ. They were interpolated to 4×4×4 wavevectors, with the long-ranged forces of the Born charges. A mode's diffusivity sums its couplings to the others by the heat flux, and we gave that sum's delta function a Gaussian's standard deviation of 1.1 meV, which is four spacings of the lower half of the modes. The modes have Bose–Einstein statistics, and the structure is frozen at every temperature. Anharmonicity, the long free paths of sound waves, any electrons' heat and a film's interfaces are left out.", "known_error": "It usually reads low, and it failed its check on films. For about 55 bulk oxide glasses at room temperature, it gave a median 0.8 of the measured value, and 0.65 to 1.1 for eight in ten. About a quarter of those were measured as diffusivities, which we multiplied by our own heat capacities. For 19 oxide and nitride films the median was 0.8 too, but that range was 0.5 to 1.6, and it predicted the changes between one laboratory's films no better than assuming none. In–Zn and In–Ga–Zn oxides read 0.45 to 0.75, and no oxide of Hf or Zr could be checked. Other temperatures are nearly unchecked, and the cold values can be much lower still, as Si₃N₄'s was at 100 K.", "at_300_k_w_per_m_k": 0.729, "along_x_y_and_z_at_300_k_w_per_m_k": [0.807, 0.685, 0.696], "by_temperature_w_per_m_k": {"100 K": 0.429, "150 K": 0.557, "200 K": 0.636, "250 K": 0.69, "300 K": 0.729, "400 K": 0.783, "500 K": 0.817, "600 K": 0.839}}, "dielectric_response": {"method": "Perturbation theory in r²SCAN+rVV10 by our DFT code, on a shifted 2×2×2 mesh, with the ions' part from the harmonic modes at Γ. One soft mode can dominate that part in a cell.", "known_error": "These weren't themselves checked against measurements. In 356 oxide cells both constants were a median 2% above those of a method in VASP, whose static constant erred by about 25% against measured oxides. That one was 1.6 to 1.8 times too high for five of nine films with much La or Zr, and only 0.4 to 0.6 of the four highest measured constants, those of Nb₂O₅, SrTa₂O₆, LaLuO₃ and a bismuth borate.", "electronic_dielectric_constant": 2.25, "static_dielectric_constant": 6.75, "mean_born_charges_e": {"Na": 1.06, "O": -1.59, "Si": 2.92}}, "run_times": ["r²SCAN+rVV10 relaxation, perturbation theory with a field and Allen–Feldman sums in our DFT code (99 atoms): 456 s on 16 vCPUs (AMD EPYC)."]}